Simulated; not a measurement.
{"fragment": "RhCl(CO)2", "formula": "RhC2O2Cl", "covered_by": "CH3*, 6 in the cell, or 5.9 a nm²", "face": "RhAl(110)", "about": "Part of a network of reactions for the thermal atomic layer deposition of RhAl on itself. The slab was cut from the crystal at rev-vdW-DF2's lattice (a = 2.990 Å), and is 6.4 Å thick, with its lowest 50% of atoms held and Al and Rh outermost. In rev-vdW-DF2 it had the lowest surface energy of 8 endings of 5 low-index faces that aren't polar, each in its smallest cell, at chemical potentials midway between those of the film's equilibria with its two neighbouring solids. In rev-vdW-DF2's tests of this slab with Cl, CO and an adatom, a finer k-mesh than the energies' moved an energy of adsorption by up to 0.04 eV (2.3%), a wider cell (where the site was the same) by 0.009 eV (0.5%), and more held layers by 0.06 eV (3.7%), where the percentages are of those energies' mean size.", "method": "Plane-wave PAW DFT in our DFT code. rev-vdW-DF2 made the structures and vibrations, from starts that learned potentials proposed, and r²SCAN+rVV10, optB88-vdW and RPBE are single points on those structures. optB88-vdW is close kin to rev-vdW-DF2, so their agreement shows little. RPBE has no dispersion, so it binds large fragments too weakly, to the slab and to each other. A star marks what is adsorbed. Energies are electronic, with no zero-point energy unless they say so. PET-MAD ran with D3 dispersion. The slab is Al32Rh32, with its lowest 32 atoms held, in a cell of 1.01 nm² by 27.5 Å, with a dipole correction. Its k-mesh is 2×2 shifted for structures and 3×3 for energies, which are extrapolated from a Gaussian smearing of 0.2 eV. Each energy had a search for lower electronic states. rev-vdW-DF2's also tested for a magnet, and the other methods have spin only where it found one. In a bond or a structure the slab's atoms are marked (s) and the layer's (l), and z is from the slab's highest atom under the layer alone. Atoms count as bonded within 1.22 times the sum of their covalent radii plus 0.1 Å, and hollows of different stacking aren't told apart. Wavenumbers are with the slab held still, so by the reduced mass the stretch of a bond to one of its atoms is too low, by up to about half where that atom is much the lighter. The layer is held still too, so the stretch of a heavy atom's bond to one of its light atoms can be several times too low. The layer's copies are spectators, and whatever the equation names is added to them. Every structure has that same count, which stay whole on the slab but are arranged anew, and its energy is taken against the layer alone, as its own search arranged it, which needn't be the lowest way. What is added can squeeze the spectators into the rest of a small cell, which can cost more than on a wide face at this coverage. Only a metal atom that is added, bare or in a complex, may bond to spectators, and not if one of its ligands is their like. Any other bond to one counts as another species, and so as another step. Whether such a layer would form, or last at a process's temperature, isn't tested here.", "the_layer_alone_in_rev-vdW-DF2": {"copies_by_their_bonds": {"C to 1 Rh": 4, "C to 1 Al and 1 Rh": 2}}, "known_errors": ["Against 9 binding energies of H, O and small molecules on Ru, Rh and Ir, derived from measurements, the mean absolute error was 0.33 eV (29% of the mean size) in rev-vdW-DF2, 0.49 (43%) in r²SCAN+rVV10, 0.33 (29%) in optB88-vdW and 0.29 (25%) in RPBE. In rev-vdW-DF2, all of them were too strong. RPBE's error is mostly that of NH₃ and two alkanes, which it binds too weakly or not at all. In rev-vdW-DF2, 7 differences between them of over 0.2 eV (0.61 on average) were 25% off, and 100% had the right sign. So rev-vdW-DF2 missed our pass mark (0.2 eV and 25%, with differences under 50% off and 85% right in sign). Trends between faces are barely tested. No measured case had a halogen, a precursor or a large ligand, or was on Mo or a compound.", "In all 26 whole reactions that were checked against tabulated enthalpies (of metal halides, carbonyls and RuO₄), all four methods put the way from the gaseous precursor to the film too far uphill, by a mean 1.6 to 1.9 eV a molecule (47% to 57% of the mean size). Their spread doesn't show this error, and how it's shared among the steps is unknown.", "That check is of clean faces. Among spectators only two values were checked, water's binding among O on Ru and CO's barrier to burning among O on Rh (with 0.44 of a layer, against the measured 0.5), and the mean absolute error was 0.18 eV (20% of the mean size) in rev-vdW-DF2, 0.33 (37%) in r²SCAN+rVV10, 0.18 (21%) in optB88-vdW and 0.27 (30%) in RPBE. These are too few for a pass.", "A lower arrangement may exist. A fragment that is no step's reactant has seldom had such a start.", "Of 161 random states and tops on covered faces, a search twice as long from another seed found one lower by over 0.1 eV for 29 (18%), by 1.12 eV at most, and only a higher one for 25. It found one for 1 of the 2 that had none.", "In 14 random cases with no spin in the narrower cells, VASP's r²SCAN+rVV10 gave the saddles' heights over their two ends within 0.008 eV of this program's on average (1.0% of their mean size), and 0.04 eV at worst."], "search": "The learned potential PET-MAD relaxed 56 starts, and then 32 changes to the lowest. The starts brought the free molecule down onto the layer or into a hole in it, or took its poses from the clean face, so a lower form may lie behind a barrier. Some were set aside, as it broke up (7 starts). Another learned potential relaxed the lowest again. DFT relaxed 6 of the proposed structures.", "reaction": "RhCl(CO)2(g) → RhCl(CO)2*", "its_energy_eV": {"covered": {"rev-vdW-DF2": -2.62, "r²SCAN+rVV10": -2.78, "optB88-vdW": -2.66, "RPBE": -0.69, "range": "2.09 eV, 96% of their mean size (0.16 eV without RPBE)", "signs": "agree"}, "clean": {"rev-vdW-DF2": -3.34, "r²SCAN+rVV10": -3.7, "optB88-vdW": -3.29, "RPBE": -1.86}}, "rise_from_the_clean_face_eV": {"rev-vdW-DF2": 0.72, "r²SCAN+rVV10": 0.91, "optB88-vdW": 0.62, "RPBE": 1.17, "range": "0.55 eV, 64% of their mean size (0.29 eV without RPBE)", "signs": "agree"}, "in_rev-vdW-DF2": {"bonded": "Rh to 1 Al and 2 Rh; C to 1 Rh; Cl to 1 Al", "bonded_on_the_clean_face": "Rh to 1 Al and 2 Rh; C to 1 Rh (×2); Cl to 1 Al and 1 Rh", "bonds_to_the_slab_Å": {"Rh1–Al(s)": [2.5], "Rh1–Rh(s)": [2.75, 2.82], "C4–Rh(s)": [2.04], "Cl6–Al(s)": [2.38]}, "own_bonds_Å": {"Rh1–C2": 1.91, "C2–O3": 1.15, "Rh1–C4": 1.95, "C4–O5": 1.19, "Rh1–Cl6": 2.42}, "bader_charge_e": -1.1, "bader_charges_e": {"Rh1": 0.04, "C2": 0.98, "O3": -1.11, "C4": 0.76, "O5": -1.12, "Cl6": -0.66}, "work_function_eV": {"the_layer_alone": 4.5, "with_it": 5.12}, "to_the_nearest_spectators_Å": ["Cl6–H(l) 2.43", "O5–H(l) 2.55", "Cl6–H(l) 2.65"], "structure_Å": "Rh1 0.00 0.00 2.13; C2 0.13 -1.05 3.71; O3 0.18 -1.73 4.65; C4 -1.88 -0.49 2.02; O5 -2.76 -0.56 2.83; Cl6 2.06 1.17 2.63; Al(s) 1.00 -0.96 0.05; Rh(s) -1.68 -0.81 0.02; Rh(s) 0.03 1.51 -0.17; Al(s) 2.61 1.52 0.35; H(l) 4.48 1.16 2.55; H(l) -3.11 -3.06 2.50; H(l) 3.79 -0.83 2.43"}, "doubts": ["Some of these results are doubtful; see the notes after them."], "notes_on_the_results": {"doubts": ["On PET-MAD 7 of 56 starts of RhCl(CO)2* broke up, so it may split where it reaches the slab, as most of those starts put it in a ready hole in the layer. Its state is only the lowest that stayed whole.", "In rev-vdW-DF2 2 of 5 starts of RhCl(CO)2* on the clean face didn't stay as they were. The lowest of those became Rh(CO)2* + Cl*, 0.73 eV below the given state, which may be short-lived.", "On PET-MAD 31 of 112 starts of RhCl(CO)2* on the clean face broke up, so it may split as it lands. Its state is only the lowest that stayed whole."]}, "run_times": ["a search for a fragment's layers with the learned potential PET-MAD (120 atoms): 3,419 s on 16 vCPUs (AMD EPYC).", "anneals by molecular dynamics, and relaxations with a learned potential, and not DFT (88 atoms): 93 s on one shared H100.", "relaxations with a learned potential, and not DFT, 2 runs (88 to 94 atoms): 2 to 3 s each on one shared H100.", "rev-vdW-DF2 relaxation of a slab in our DFT code, 11 runs (88 to 94 atoms): 99 to 469 s each on 16 vCPUs (AMD EPYC, Intel Xeon).", "rev-vdW-DF2 single point on a slab in our DFT code, with a search for lower electronic states, 6 runs (88 to 94 atoms): 26 to 335 s each on 16 vCPUs (AMD EPYC, Intel Xeon).", "a search for a fragment's poses with the learned potential PET-MAD (70 atoms): 886 s on 16 vCPUs (AMD EPYC).", "a search for a fragment's poses among spectators with the learned potential PET-MAD (94 atoms): 845 s on 16 vCPUs (Intel Xeon).", "r²SCAN+rVV10 single point on a slab in our DFT code, with a search for lower electronic states, 3 runs (88 to 94 atoms): 109 to 141 s each on 16 vCPUs (AMD EPYC).", "optB88-vdW single point on a slab in our DFT code, with a search for lower electronic states, 3 runs (88 to 94 atoms): 40 to 49 s each on 16 vCPUs (AMD EPYC).", "RPBE single point on a slab in our DFT code, with a search for lower electronic states, 3 runs (88 to 94 atoms): 29 to 64 s each on 16 vCPUs (AMD EPYC, Intel Xeon).", "rev-vdW-DF2 force constants of an adsorbate by finite differences in our DFT code (94 atoms): 474 s on 16 vCPUs (AMD EPYC).", "rev-vdW-DF2 relaxation with a molecule's height held in our DFT code, with the learned potential PET-MAD choosing the steps, 2 runs (94 atoms): 241 to 288 s each on 16 vCPUs (AMD EPYC)."]}